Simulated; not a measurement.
{"formula": "Cu3SbSe4", "space_group": "Pmn2_1", "property": "orbital make-up of the electronic states", "method": {"name": "r²SCAN, with Löwdin's projections of the states", "program": "our DFT code", "known_error": "In our tests on 61 crystals, our DFT code and VASP agreed within 0.05 eV on a centre and 1 point on a share nine times in ten, but another choice of orbitals often changes a share by 10 to 60% of itself, and typically moves a centre by 0.1 eV, or by 0.3 for an early metal's d and 0.7 for a metal's p."}, "notes": ["Our DFT code projects the states on free atoms' orbitals, made orthogonal by Löwdin's method, and our own script averages over energy, so counts and shares are approximate.", "A shell's centre is the mean energy of the middle 80% of its filled states, over all its element's atoms, and its marks are the means around their 10% and 90% points. Its count includes its share of the bonds, so a formally empty shell has one too.", "Energies are from the Fermi level, and states are counted down to −12 eV, or −17 for Sb 5s, Sb 5p and Se 4p. A shell may have gaps between its marks, so its centre is a mean and needn't be a level. Weight in a distant band can pull a mark far out, and the centre too.", "Densities of states are of both spins, and are converged to about 5%, except beside narrow peaks and in dips. Those at the Fermi level are averaged over about 0.1 eV, so beside a steep edge they take in its tail.", "The rest of the states lies in shells that aren't named, such as most elements' outer s, or in no orbital, as between the atoms. Most metals' empty p shells aren't projected on, so their neighbours' counts and shares take in part of that weight.", "These states are calculated without spin–orbit coupling, which would split Sb 5p and Se 4p.", "The remaining notes are on the crystal's structure and ground state.", "r²SCAN puts Cu's and Ag's filled d levels too high, so such a compound's gap is typically 0.6 to 1.1 eV too narrow, and can close."], "structure": {"cell": {"a": 7.97, "b": 6.885, "c": 6.592}, "sites": [["Cu", "2a", 0, 0.1654, 0], ["Cu", "4b", 0.2494, 0.6694, -0.0019], ["Sb", "2a", 0, 0.8341, 0.5003], ["Se", "2a", 0, 0.1862, 0.6352], ["Se", "2a", 0, 0.8315, 0.1051], ["Se", "4b", 0.2353, 0.3446, 0.1341]], "relaxed_in": "r²SCAN", "starting_structure": "a calculated one from the Alexandria database"}, "values": {"filled_shells": {"Cu 3d": {"electrons_per_atom": 9.7, "centre_eV": -2.33, "lower_mark_eV": -4.0, "upper_mark_eV": -1.2}, "Sb 5s": {"electrons_per_atom": 1.6, "centre_eV": -10.58, "lower_mark_eV": -14.9, "upper_mark_eV": -5.5}, "Sb 5p": {"electrons_per_atom": 2.6, "centre_eV": null, "lower_mark_eV": null, "upper_mark_eV": -1.6}, "Se 4p": {"electrons_per_atom": 4.7, "centre_eV": -3.92, "lower_mark_eV": -6.0, "upper_mark_eV": -0.9}}, "states_at_the_fermi_level_per_eV_per_atom": 0.25, "mean_states_per_eV_per_atom_in_ranges_from_the_fermi_level": {"−1.5 to 0 eV": 0.74, "−0.3 to 0 eV": 0.24, "0 to 0.3 eV": 0.31, "0 to 1.5 eV": 0.17}, "shares_at_the_fermi_level_percent": {"Se 4p": 58, "Cu 3d": 26, "Sb 5s": 10, "Sb 5p": 1, "the rest": 5}, "states_at_the_fermi_level_per_eV_per_atom_of_its_element": {"Cu 3d": 0.17, "Sb 5s": 0.19, "Sb 5p": 0.029, "Se 4p": 0.28}}, "ground_state": {"method": "r²SCAN", "program": "our DFT code", "energy_above_hull_meV_per_atom": 10, "magnetic_order": "none"}, "notes_on_the_results": {"notes": ["Part of Sb 5p lies far down, among the s bands, which pull its lower mark down to −13.0 eV, and can pull its centre too, which comes out at −5.46 eV, so neither is given as a value.", "Within 1.5 eV of the Fermi level the density of states, per eV and atom and averaged over about 0.1 eV, is highest (1.25) at −1.20 eV. It stays above half of that from −2.73 to −0.53 eV, which reaches beyond those 1.5 eV. Unaveraged, it is under 0.002, as in a gap or a very light band, from about +0.62 to +1.52 eV.", "The remaining notes are on the crystal's structure and ground state.", "The crystal lies 10 meV per atom above another structure of this formula, a measured one (COD 8104120) in space group I-42m."]}, "run_times": {"this_property": ["Our DFT code, r²SCAN single point with density of states (16 atoms, 150 k-points, 900-point k-mesh for the density of states): 2.4 min on 16 vCPUs (AMD EPYC)."]}}